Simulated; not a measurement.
{"formula": "Li3Au3Zn2", "space_group": "Immm", "property": "electric field gradients and quadrupole couplings", "method": {"name": "r²SCAN", "program": "dft", "known_error": "These runs use's own PAW data, which differ from the ground state's."}, "notes": ["The gradients are for atoms at rest. Vzz is the tensor's principal value of largest size. A coupling is the size of eQVzz/h, for the isotope's tabulated quadrupole moment Q (Stone, IAEA, INDC(NDS)-0833, 2021). A site's number counts its element's sites in the structure's order.", "Spin–orbit coupling is left out, which can move the gradients at and beside Au. In our tests it moved some heavy elements' by next to nothing, and Bi's in Bi₂Se₃ by over half."], "caution": "Some of these results are doubtful; see the notes after them.", "values": {"sites": {"Li1": {"Vzz_1e21_V_per_m2": -0.09, "asymmetry": 0.5, "isotope": "7Li", "quadrupole_coupling_size_MHz": 0.092, "highest_NQR_line_MHz": 0.048}, "Li2": {"Vzz_1e21_V_per_m2": 0.1, "asymmetry": 0.57, "isotope": "7Li", "quadrupole_coupling_size_MHz": 0.095, "highest_NQR_line_MHz": 0.05}, "Au1": {"Vzz_1e21_V_per_m2": 29.8, "asymmetry": 0.19, "Vzz_axis": "along a", "isotope": "197Au", "quadrupole_coupling_size_MHz": 394, "highest_NQR_line_MHz": 198}, "Au2": {"Vzz_1e21_V_per_m2": 11.0, "asymmetry": 0.54, "Vzz_axis": "along a", "isotope": "197Au", "quadrupole_coupling_size_MHz": 145, "highest_NQR_line_MHz": 76.2}, "Zn": {"Vzz_1e21_V_per_m2": -1.51, "asymmetry": 0.82, "isotope": "67Zn", "quadrupole_coupling_size_MHz": 4.46, "highest_NQR_line_MHz": 1.22}}}, "structure": {"cell": {"a": 3.867, "b": 3.945, "c": 15.545}, "sites": [["Li", "2a", 0, 0, 0], ["Li", "4j", 0.5, 0, 0.3755], ["Au", "2c", 0.5, 0.5, 0], ["Au", "4j", 0.5, 0, 0.1323], ["Zn", "4i", 0, 0, 0.2514]], "relaxed_in": "r²SCAN", "starting_structure": "a calculated one from the Alexandria database"}, "ground_state": {"method": "r²SCAN", "program": "dft", "energy_above_hull_meV_per_atom": 2, "magnetic_order": "none"}, "notes_on_the_results": {"notes": ["By Löwdin's projections in the DFT code, Au1's d orbitals hold 9.81 electrons, and dxy + dx²−y² − (dxz + dyz)/2 − dz² is −0.04, with z along the axis of Vzz; Au2's d orbitals hold 9.78 electrons, and dxy + dx²−y² − (dxz + dyz)/2 − dz² is −0.03, with z along the axis of Vzz. These counts move charge from anions to cations, so they compare only between sites with like neighbours, and to about 0.03 electron. A positive imbalance makes Vzz more positive, but uneven p orbitals, which aren't counted, often outweigh it.", "The gradient at Au1 and Au2 is less sure than the known error says. Those of linear gold(I) were 11 to 38% too small, and those of square-planar gold(III) up to 1.9 mm/s off, most of all where the measured one is near zero.", "At Li1, Li2 and Zn, a coarser mesh of k-points may change the gradient by up to a quarter, or by 0.04 × 10²¹ V/m² where it is small.", "Where the asymmetry is near 1, Vzz's sign and axis say little."]}, "run_times": {"this_property": ["r²SCAN single point with electric field gradients (8 atoms, 3,456 k-points): 70 s on 4 vCPUs (Intel Xeon).", "r²SCAN single point with electric field gradients on a coarser k-mesh as a check (8 atoms, 1,600 k-points): 23 s on 4 vCPUs (Intel Xeon).", "r²SCAN single point (8 atoms, 800 k-points): 42 s on 4 vCPUs (Intel Xeon).", "Together these used 9.0 vCPU-minutes."]}}